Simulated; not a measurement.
{"material": "amorphous As₉Se₅₁Te₄₀", "nominal_atomic_percent": {"As": 9.0, "Se": 51.0, "Te": 40.0}, "how_its_cells_were_made": "A learned potential (a NEP) cooled 6 melts of about 100 atoms (starting temperature 1200 K) at 0.7 K/ps, under 0.3 GPa, and another, PET-MAD, annealed them. VASP, in r²SCAN+rVV10 without spin, then relaxed each glass's atoms and volume at 0 K. The melts were cooled under a load, which was chosen to bring six trial glasses near their measured densities. So fast a quench leaves more disorder than a real glass has, and the composition may really crystallise or unmix.", "cell": "Number 4 of 6. One cell's values scatter about the glass's.", "atoms_in_the_cell": {"As": 10, "Se": 52, "Te": 41}, "structure": {"method": "A learned potential's quench, last relaxed in r²SCAN+rVV10 by our DFT code.", "cubic_cell_side_angstrom": 14.883, "positions_angstrom": {"As": [[9.34, 4.06, 3.61], [7.05, 1.84, 4.87], [10.75, 13.5, 8.06], [8.11, 10.53, 2.34], [6.68, 8.95, 6.74], [0.71, 10.55, 0.93], [8.44, 7.06, 3.65], [8.16, 13.67, 4.31], [1.39, 2.25, 8.69], [2.48, 4.85, 1.41]], "Se": [[13.24, 8.1, 8.07], [1.8, 12.09, 3.91], [14.31, 6.53, 4.78], [1.11, 9.67, 7.03], [13.72, 6.66, 11.16], [2.91, 6.13, 3.46], [4.05, 2.96, 1.55], [14.47, 2.0, 14.17], [1.69, 12.9, 9.15], [1.48, 3.61, 6.67], [0.52, 10.02, 13.42], [5.88, 3.68, 0.15], [14.39, 13.91, 4.73], [8.06, 7.8, 8.43], [2.01, 7.45, 10.58], [12.1, 14.58, 14.5], [9.07, 2.1, 0.88], [3.5, 6.16, 14.65], [6.96, 11.88, 5.22], [4.61, 4.95, 11.82], [4.0, 1.18, 12.89], [12.35, 0.04, 5.39], [10.61, 12.73, 14.1], [4.55, 3.14, 8.64], [4.7, 14.74, 7.59], [13.71, 4.54, 9.95], [1.12, 3.89, 10.42], [2.06, 12.9, 14.12], [3.63, 10.36, 11.36], [9.36, 11.65, 8.48], [7.05, 7.84, 12.32], [9.49, 1.81, 4.44], [9.4, 12.55, 2.56], [10.09, 5.04, 5.81], [9.54, 7.3, 0.79], [4.48, 8.68, 7.55], [7.13, 7.28, 1.61], [0.08, 8.4, 1.92], [9.31, 9.27, 4.04], [6.71, 3.91, 3.87], [6.31, 12.48, 0.35], [12.27, 6.33, 3.64], [6.53, 0.21, 3.05], [6.63, 6.93, 5.37], [6.92, 14.56, 10.18], [13.92, 1.45, 8.62], [0.11, 13.33, 12.64], [13.13, 10.77, 9.46], [13.75, 5.92, 7.0], [8.73, 2.21, 8.48], [12.96, 12.49, 7.87], [13.4, 11.57, 1.32]], "Te": [[1.76, 6.02, 7.38], [8.34, 9.18, 10.57], [12.75, 10.73, 5.03], [1.3, 2.28, 3.36], [8.74, 13.62, 11.76], [10.58, 5.67, 9.64], [6.55, 11.35, 12.97], [8.19, 4.4, 7.33], [6.39, 3.76, 10.41], [4.17, 11.58, 1.45], [12.49, 3.56, 13.38], [7.26, 13.09, 7.74], [4.46, 7.08, 10.33], [12.99, 9.32, 13.06], [4.04, 12.45, 8.16], [11.89, 11.64, 11.99], [14.81, 0.05, 2.43], [2.96, 10.48, 5.58], [3.64, 8.86, 0.5], [11.39, 8.94, 6.57], [4.56, 5.56, 7.75], [8.07, 5.43, 12.76], [12.92, 2.27, 6.45], [9.72, 9.81, 0.32], [6.33, 1.41, 13.98], [12.62, 9.38, 2.47], [11.05, 14.63, 10.52], [10.7, 6.27, 12.35], [2.72, 0.33, 0.07], [2.96, 1.0, 5.27], [0.34, 6.09, 13.19], [13.36, 5.59, 0.32], [11.15, 0.74, 1.75], [10.75, 2.89, 10.05], [1.51, 10.36, 9.87], [9.64, 2.47, 13.3], [4.81, 12.71, 11.18], [0.39, 0.84, 12.02], [12.17, 3.83, 2.84], [4.64, 7.91, 2.96], [3.92, 13.79, 3.76]]}}, "density": {"method": "The volume that VASP's r²SCAN+rVV10 gave after the learned potential's quench.", "known_error": "It was about 4% under the measured density in 32 chalcogenide glasses and films.", "g_per_cm3": 5.08}, "thermal_conductivity": {"method": "Calculated by the harmonic theory of Allen and Feldman, in r²SCAN+rVV10 without spin, by our plane-wave PAW DFT code. That relaxed the cell's atoms again at its volume, to 0.003 eV/Å, and found its force constants by perturbation theory, at 300 eV and Γ. They were interpolated to 4×4×4 wavevectors. The long-ranged forces of the Born charges are left out in this cell, where the filled and empty levels at that k-point, which may be a defect's, lie within 0.5 eV, and the levels there are smeared by 0.05 eV. A mode's diffusivity sums its couplings to the others by the heat flux, and we gave that sum's delta function a Gaussian's standard deviation of 0.29 meV, which is four spacings of the lower half of the modes. The modes have Bose–Einstein statistics, and the structure is frozen at every temperature. Anharmonicity, the long free paths of sound waves, any electrons' heat and a film's interfaces are left out.", "known_error": "It usually reads low, and it failed its check on changes. For about 35 chalcogenide glasses and films at room temperature, it gave a median of about 0.75 of the measured value, and 0.6 to 1.15 for eight in ten. Most bulk selenides read about 0.7, as did Ge₂Sb₂Te₅, the best-measured film, while one laboratory's films and two Te-rich glasses mostly read high. It followed the changes among bulk Ge–Ga–Se glasses, but among like tellurides it did worse than assuming none. Other temperatures are unchecked, and many such glasses soften or crystallise below 600 K.", "at_300_k_w_per_m_k": 0.136, "along_x_y_and_z_at_300_k_w_per_m_k": [0.132, 0.14, 0.137], "by_temperature_w_per_m_k": {"100 K": 0.128, "150 K": 0.133, "200 K": 0.135, "250 K": 0.136, "300 K": 0.136, "400 K": 0.137, "500 K": 0.137, "600 K": 0.137}}, "run_times": ["r²SCAN+rVV10 relaxation, perturbation theory and Allen–Feldman sums in our DFT code (103 atoms): 3,489 s on 16 vCPUs (AMD EPYC)."]}